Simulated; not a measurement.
{"formula": "V4W5Mo", "space_group": "C2/m", "property": "electric field gradients and quadrupole couplings", "method": {"name": "r²SCAN", "program": "dft", "known_error": "In our tests on 74 crystals, 83 quadrupole couplings of various elements lay typically 10% from the measured ones, and within 25% four times in five, though small ones can be far off."}, "notes": ["The gradients are for atoms at rest. Vzz is the tensor's principal value of largest size. A coupling is the size of eQVzz/h, for the isotope's tabulated quadrupole moment Q (Stone, IAEA, INDC(NDS)-0833, 2021). A site's number counts its element's sites in the structure's order.", "Spin–orbit coupling is left out, which can move the gradients at and beside W. In our tests it moved some heavy elements' by next to nothing, and Bi's in Bi₂Se₃ by over half.", "We haven't compared a gradient at W1, W2 and W3 with measurement, so the known error doesn't cover it."], "caution": "Some of these results are doubtful; see the notes after them.", "values": {"sites": {"V1": {"Vzz_1e21_V_per_m2": -1.56, "asymmetry": 0.5, "Vzz_axis": "at 33° to its shortest bond (to W)", "isotope": "51V", "quadrupole_coupling_size_MHz": 1.96, "highest_NQR_line_MHz": 0.41}, "V2": {"Vzz_1e21_V_per_m2": 1.27, "asymmetry": 0.92, "Vzz_axis": "along b", "isotope": "51V", "quadrupole_coupling_size_MHz": 1.59, "highest_NQR_line_MHz": 0.31}, "W1": {"Vzz_1e21_V_per_m2": -7.04, "asymmetry": 0.97}, "W2": {"Vzz_1e21_V_per_m2": 7.65, "asymmetry": 0.88}, "W3": {"Vzz_1e21_V_per_m2": 7.56, "asymmetry": 0.65}, "Mo": {"Vzz_1e21_V_per_m2": -2.43, "asymmetry": 0.21, "isotope": "95Mo", "quadrupole_coupling_size_MHz": 1.29, "highest_NQR_line_MHz": 0.384}}}, "structure": {"cell": {"a": 12.698, "b": 4.42, "c": 5.323, "beta": 97.38}, "sites": [["V", "4i", 0.2014, 0, 0.9017], ["V", "4i", 0.4002, 0, 0.3003], ["W", "2a", 0, 0, 0], ["W", "4i", 0.2011, 0, 0.3997], ["W", "4i", 0.3988, 0, 0.8035], ["Mo", "2c", 0, 0, 0.5]], "relaxed_in": "r²SCAN", "starting_structure": "a calculated one from the Alexandria database"}, "ground_state": {"method": "r²SCAN", "program": "dft", "energy_above_hull_meV_per_atom": 18, "magnetic_order": "none"}, "notes_on_the_results": {"notes": ["By Löwdin's projections, V1's d orbitals hold 3.94 electrons, and dxy + dx²−y² − (dxz + dyz)/2 − dz² is −0.04, with z along the axis of Vzz; V2's d orbitals hold 3.92 electrons, and dxy + dx²−y² − (dxz + dyz)/2 − dz² is +0.04, with z along the axis of Vzz. These counts move charge from anions to cations, so they compare only between sites with like neighbours, and to about 0.03 electron. A positive imbalance makes Vzz more positive, but uneven p orbitals, which aren't counted, often outweigh it.", "At W1, W2, W3 and Mo, a coarser mesh of k-points may change the gradient by up to a quarter, or by 0.04 × 10²¹ V/m² where it is small.", "Where the asymmetry is near 1, Vzz's sign and axis say little."]}, "run_times": {"this_property": ["r²SCAN single point with electric field gradients, 2 runs (10 atoms): 24 s (1,350 k-points) and 37 s (3,072 k-points) on 16 vCPUs (AMD EPYC).", "r²SCAN single point (10 atoms, 672 k-points): 17 s on 16 vCPUs (AMD EPYC).", "Together these used 21 vCPU-minutes."]}}